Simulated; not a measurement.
{"material": "amorphous Hf₀.₇In₀.₃O₁.₈₅ on GaN", "family": "amorphous insulators on GaN and silicon carbide", "design": {"channel": "GaN", "host": "Hf", "guest": "In", "share": 0.3, "nitrogen": 0}, "what": "one periodic stack of amorphous Hf₀.₇In₀.₃O₁.₈₅ and GaN(0001), with two interfaces", "formula": "Ga120Hf28In12H18N120O83", "method": "Quenched from the melt with the learned potential PET-MAD, and partly relaxed in r²SCAN with the channel's inner planes held. The barriers use this stack's line-up, HSE06 edges for the channel, and dielectric-dependent PBE0 edges for the vibrating glass. The channel is two mirrored halves, whose backs are capped with hydrogen and face each other across a gap.", "check_against_measurements": {"summary": "Barriers for holes were compared with 18 photoemission values from three groups, mostly of simple oxides on GaN. A change of insulator within one group's values was 0.63 eV off, against 1.03 eV for predicting no change, but among the metal oxides alone it was hardly better than predicting no change. Barriers for electrons failed the same check (1.6 eV off, no better than no change), and oxynitrides, the interface's own dipole and the other properties are unchecked.", "properties": {"barrier for holes": {"bar": "missed, with an error in a change of 0.63 eV, where 0.5 was allowed and predicting no change gives 1.03", "least_change_taken_as_resolved": "0.65 eV"}}, "failed": {"barrier for electrons": "an error in a change of 1.63 eV, against a bar of 0.50 and 1.60 for predicting no change"}}, "known_limit": "Against 12 measured cases on GaN and SiC, ten of this method's conduction edges were within about 0.8 eV, as often high as low. MgO's was about 3 eV too low, and that of an oxide of Al and Ti 1.5 eV too high. So a change in the barrier for electrons between insulators was no better than predicting none.", "caveats": ["By our own rule, a cell is partly crystallised if its cations' strongest Bragg peak is over half a perfect crystal's. Glassy ones have 0.15 to 0.4 of it, and some lie between.", "The hybrid's gaps of these glasses can miss those of real films by about 2 eV either way. Silica's is 9.9 eV against a measured 8.9 (Afanas'ev and Stesmans, 2000), and MgO's barriers on GaN are 2.3 eV for holes and 0.1 for electrons, against a measured 1.2 and 2.8 (Supardan and colleagues, 2019)."], "against_photoemission": "This very pair wasn't compared. In the check's HfO₂ on GaN, the barrier for holes is 0.31 eV above the median of 2 series of measurements (whose values span 1.3 eV). This design may miss by another amount.", "quench_ps": 14.1, "partly_crystallised": false, "strongest_bragg_peak_of_the_cations": 0.266, "barriers_ev": {"electrons": 0.716, "holes": 1.008}, "r2scan_gap_at_one_k_point_ev": 2.21, "largest_force_left_ev_angstrom": 0.087, "structure_from_learned_potential": {"lattice_angstrom": [[9.567, 5.524, 0.0], [-9.567, 5.524, 0.0], [0.0, 0.0, 46.707]], "sites_fractional": [["Ga", 0.999, 0.4966, 0.6012], ["Ga", 0.1699, 0.8357, 0.5996], ["Ga", 0.0053, 0.003, 0.6004], ["Ga", 0.1725, 0.3395, 0.601], ["Ga", 0.3388, 0.6724, 0.6022], ["Ga", 0.3366, 0.1713, 0.5991], ["Ga", 0.5039, 0.5033, 0.6016], ["Ga", 0.6675, 0.8369, 0.6015], ["Ga", 0.4978, 0.0006, 0.5994], ["Ga", 0.6694, 0.3348, 0.6006], ["Ga", 0.8361, 0.6704, 0.6005], ["Ga", 0.8373, 0.1679, 0.5993], ["N", 0.1684, 0.6662, 0.5881], ["N", 0.3328, 0.0032, 0.5857], ["N", 0.1694, 0.1718, 0.5866], ["N", 0.3385, 0.5049, 0.5876], ["N", 0.5027, 0.8352, 0.5863], ["N", 0.5043, 0.3381, 0.5869], ["N", 0.6689, 0.6699, 0.5876], ["N", 0.8364, 0.9998, 0.5874], ["N", 0.6686, 0.1674, 0.587], ["N", 0.8343, 0.5026, 0.587], ["N", 0.0017, 0.8355, 0.5866], ["N", 0.0046, 0.3351, 0.5864], ["Ga", 0.1672, 0.6662, 0.5458], ["Ga", 0.3331, 0.0003, 0.5445], ["Ga", 0.1668, 0.1676, 0.545], ["Ga", 0.3342, 0.5008, 0.5457], ["Ga", 0.5002, 0.8329, 0.5451], ["Ga", 0.5009, 0.3345, 0.5452], ["Ga", 0.6668, 0.667, 0.5456], ["Ga", 0.8334, 0.9994, 0.5453], ["Ga", 0.6668, 0.1667, 0.5451], ["Ga", 0.8335, 0.5004, 0.5453], ["Ga", 0.0, 0.8336, 0.545], ["Ga", 0.0011, 0.334, 0.545], ["N", 0.0, 0.5, 0.5314], ["N", 0.1667, 0.8333, 0.5314], ["N", 0.0, 0.0, 0.5314], ["N", 0.1667, 0.3333, 0.5314], ["N", 0.3333, 0.6667, 0.5314], ["N", 0.3333, 0.1667, 0.5314], ["N", 0.5, 0.5, 0.5314], ["N", 0.6667, 0.8333, 0.5314], ["N", 0.5, 0.0, 0.5314], ["N", 0.6667, 0.3333, 0.5314], ["N", 0.8333, 0.6667, 0.5314], ["N", 0.8333, 0.1667, 0.5314], ["Ga", 0.0, 0.5, 0.4895], ["Ga", 0.1667, 0.8333, 0.4895], ["Ga", 0.0, 0.0, 0.4895], ["Ga", 0.1667, 0.3333, 0.4895], ["Ga", 0.3333, 0.6667, 0.4895], ["Ga", 0.3333, 0.1667, 0.4895], ["Ga", 0.5, 0.5, 0.4895], ["Ga", 0.6667, 0.8333, 0.4895], ["Ga", 0.5, 0.0, 0.4895], ["Ga", 0.6667, 0.3333, 0.4895], ["Ga", 0.8333, 0.6667, 0.4895], ["Ga", 0.8333, 0.1667, 0.4895], ["N", 0.1667, 0.6667, 0.4758], ["N", 0.3333, 1.0, 0.4758], ["N", 0.1667, 0.1667, 0.4758], ["N", 0.3333, 0.5, 0.4758], ["N", 0.5, 0.8333, 0.4758], ["N", 0.5, 0.3333, 0.4758], ["N", 0.6667, 0.6667, 0.4758], ["N", 0.8333, 1.0, 0.4758], ["N", 0.6667, 0.1667, 0.4758], ["N", 0.8333, 0.5, 0.4758], ["N", 0.0, 0.8333, 0.4758], ["N", 1.0, 0.3333, 0.4758], ["Ga", 0.1667, 0.6667, 0.4339], ["Ga", 0.3333, 1.0, 0.4339], ["Ga", 0.1667, 0.1667, 0.4339], ["Ga", 0.3333, 0.5, 0.4339], ["Ga", 0.5, 0.8333, 0.4339], ["Ga", 0.5, 0.3333, 0.4339], ["Ga", 0.6667, 0.6667, 0.4339], ["Ga", 0.8333, 1.0, 0.4339], ["Ga", 0.6667, 0.1667, 0.4339], ["Ga", 0.8333, 0.5, 0.4339], ["Ga", 0.0, 0.8333, 0.4339], ["Ga", 1.0, 0.3333, 0.4339], ["N", 0.0, 0.5, 0.4202], ["N", 0.1667, 0.8333, 0.4202], ["N", 0.0, 0.0, 0.4202], ["N", 0.1667, 0.3333, 0.4202], ["N", 0.3333, 0.6667, 0.4202], ["N", 0.3333, 0.1667, 0.4202], ["N", 0.5, 0.5, 0.4202], ["N", 0.6667, 0.8333, 0.4202], ["N", 0.5, 0.0, 0.4202], ["N", 0.6667, 0.3333, 0.4202], ["N", 0.8333, 0.6667, 0.4202], ["N", 0.8333, 0.1667, 0.4202], ["Ga", 0.0, 0.5, 0.3783], ["Ga", 0.1667, 0.8333, 0.3783], ["Ga", 0.0, 0.0, 0.3783], ["Ga", 0.1667, 0.3333, 0.3783], ["Ga", 0.3333, 0.6667, 0.3783], ["Ga", 0.3333, 0.1667, 0.3783], ["Ga", 0.5, 0.5, 0.3783], ["Ga", 0.6667, 0.8333, 0.3783], ["Ga", 0.5, 0.0, 0.3783], ["Ga", 0.6667, 0.3333, 0.3783], ["Ga", 0.8333, 0.6667, 0.3783], ["Ga", 0.8333, 0.1667, 0.3783], ["N", 0.1667, 0.6667, 0.3646], ["N", 0.3333, 1.0, 0.3646], ["N", 0.1667, 0.1667, 0.3646], ["N", 0.3333, 0.5, 0.3646], ["N", 0.5, 0.8333, 0.3646], ["N", 0.5, 0.3333, 0.3646], ["N", 0.6667, 0.6667, 0.3646], ["N", 0.8333, 1.0, 0.3646], ["N", 0.6667, 0.1667, 0.3646], ["N", 0.8333, 0.5, 0.3646], ["N", 0.0, 0.8333, 0.3646], ["N", 1.0, 0.3333, 0.3646], ["H", 0.3333, 1.0, 0.3427], ["H", 0.1667, 0.1667, 0.3427], ["H", 0.3333, 0.5, 0.3427], ["H", 0.5, 0.8333, 0.3427], ["H", 0.6667, 0.6667, 0.3427], ["H", 0.6667, 0.1667, 0.3427], ["H", 0.8333, 0.5, 0.3427], ["H", 0.0, 0.8333, 0.3427], ["H", 1.0, 0.3333, 0.3427], ["Ga", 0.9975, 0.4966, 0.0027], ["Ga", 0.1627, 0.8304, 0.0004], ["Ga", 0.9914, 0.9926, 0.0003], ["Ga", 0.1692, 0.3318, 0.0053], ["Ga", 0.3314, 0.6664, 0.0014], ["Ga", 0.3279, 0.1612, 0.9991], ["Ga", 0.4943, 0.4976, 0.9997], ["Ga", 0.6605, 0.8295, 0.9998], ["Ga", 0.4953, 0.9969, 0.9987], ["Ga", 0.66, 0.326, 0.9983], ["Ga", 0.8279, 0.6616, 0.0005], ["Ga", 0.8293, 0.162, 0.0011], ["N", 0.1633, 0.6651, 0.0143], ["N", 0.3284, 0.9965, 0.0135], ["N", 0.1611, 0.1576, 0.0141], ["N", 0.3349, 0.502, 0.0156], ["N", 0.4991, 0.8352, 0.0142], ["N", 0.4943, 0.3294, 0.0127], ["N", 0.6624, 0.6628, 0.0135], ["N", 0.8277, 0.9948, 0.014], ["N", 0.663, 0.164, 0.0133], ["N", 0.8269, 0.4935, 0.0133], ["N", 0.9944, 0.8274, 0.0141], ["N", 0.9979, 0.3304, 0.0151], ["Ga", 0.1668, 0.6671, 0.056], ["Ga", 0.3331, 0.9997, 0.0552], ["Ga", 0.1662, 0.1641, 0.0559], ["Ga", 0.335, 0.5015, 0.0566], ["Ga", 0.5007, 0.8346, 0.0555], ["Ga", 0.4993, 0.3329, 0.0549], ["Ga", 0.6661, 0.6663, 0.0554], ["Ga", 0.8326, 0.9991, 0.0556], ["Ga", 0.6658, 0.1664, 0.0551], ["Ga", 0.8316, 0.4988, 0.0555], ["Ga", 0.9994, 0.8325, 0.0556], ["Ga", 0.9991, 0.3328, 0.0565], ["N", 0.0, 0.5, 0.0693], ["N", 0.1667, 0.8333, 0.0693], ["N", 0.0, 0.0, 0.0693], ["N", 0.1667, 0.3333, 0.0693], ["N", 0.3333, 0.6667, 0.0693], ["N", 0.3333, 0.1667, 0.0693], ["N", 0.5, 0.5, 0.0693], ["N", 0.6667, 0.8333, 0.0693], ["N", 0.5, 0.0, 0.0693], ["N", 0.6667, 0.3333, 0.0693], ["N", 0.8333, 0.6667, 0.0693], ["N", 0.8333, 0.1667, 0.0693], ["Ga", 0.0, 0.5, 0.1112], ["Ga", 0.1667, 0.8333, 0.1112], ["Ga", 0.0, 0.0, 0.1112], ["Ga", 0.1667, 0.3333, 0.1112], ["Ga", 0.3333, 0.6667, 0.1112], ["Ga", 0.3333, 0.1667, 0.1112], ["Ga", 0.5, 0.5, 0.1112], ["Ga", 0.6667, 0.8333, 0.1112], ["Ga", 0.5, 0.0, 0.1112], ["Ga", 0.6667, 0.3333, 0.1112], ["Ga", 0.8333, 0.6667, 0.1112], ["Ga", 0.8333, 0.1667, 0.1112], ["N", 0.1667, 0.6667, 0.1249], ["N", 0.3333, 1.0, 0.1249], ["N", 0.1667, 0.1667, 0.1249], ["N", 0.3333, 0.5, 0.1249], ["N", 0.5, 0.8333, 0.1249], ["N", 0.5, 0.3333, 0.1249], ["N", 0.6667, 0.6667, 0.1249], ["N", 0.8333, 1.0, 0.1249], ["N", 0.6667, 0.1667, 0.1249], ["N", 0.8333, 0.5, 0.1249], ["N", 0.0, 0.8333, 0.1249], ["N", 1.0, 0.3333, 0.1249], ["Ga", 0.1667, 0.6667, 0.1668], ["Ga", 0.3333, 1.0, 0.1668], ["Ga", 0.1667, 0.1667, 0.1668], ["Ga", 0.3333, 0.5, 0.1668], ["Ga", 0.5, 0.8333, 0.1668], ["Ga", 0.5, 0.3333, 0.1668], ["Ga", 0.6667, 0.6667, 0.1668], ["Ga", 0.8333, 1.0, 0.1668], ["Ga", 0.6667, 0.1667, 0.1668], ["Ga", 0.8333, 0.5, 0.1668], ["Ga", 0.0, 0.8333, 0.1668], ["Ga", 1.0, 0.3333, 0.1668], ["N", 0.0, 0.5, 0.1805], ["N", 0.1667, 0.8333, 0.1805], ["N", 0.0, 0.0, 0.1805], ["N", 0.1667, 0.3333, 0.1805], ["N", 0.3333, 0.6667, 0.1805], ["N", 0.3333, 0.1667, 0.1805], ["N", 0.5, 0.5, 0.1805], ["N", 0.6667, 0.8333, 0.1805], ["N", 0.5, 0.0, 0.1805], ["N", 0.6667, 0.3333, 0.1805], ["N", 0.8333, 0.6667, 0.1805], ["N", 0.8333, 0.1667, 0.1805], ["Ga", 0.0, 0.5, 0.2224], ["Ga", 0.1667, 0.8333, 0.2224], ["Ga", 0.0, 0.0, 0.2224], ["Ga", 0.1667, 0.3333, 0.2224], ["Ga", 0.3333, 0.6667, 0.2224], ["Ga", 0.3333, 0.1667, 0.2224], ["Ga", 0.5, 0.5, 0.2224], ["Ga", 0.6667, 0.8333, 0.2224], ["Ga", 0.5, 0.0, 0.2224], ["Ga", 0.6667, 0.3333, 0.2224], ["Ga", 0.8333, 0.6667, 0.2224], ["Ga", 0.8333, 0.1667, 0.2224], ["N", 0.1667, 0.6667, 0.2361], ["N", 0.3333, 1.0, 0.2361], ["N", 0.1667, 0.1667, 0.2361], ["N", 0.3333, 0.5, 0.2361], ["N", 0.5, 0.8333, 0.2361], ["N", 0.5, 0.3333, 0.2361], ["N", 0.6667, 0.6667, 0.2361], ["N", 0.8333, 1.0, 0.2361], ["N", 0.6667, 0.1667, 0.2361], ["N", 0.8333, 0.5, 0.2361], ["N", 0.0, 0.8333, 0.2361], ["N", 1.0, 0.3333, 0.2361], ["H", 0.3333, 1.0, 0.258], ["H", 0.1667, 0.1667, 0.258], ["H", 0.3333, 0.5, 0.258], ["H", 0.5, 0.8333, 0.258], ["H", 0.6667, 0.6667, 0.258], ["H", 0.6667, 0.1667, 0.258], ["H", 0.8333, 0.5, 0.258], ["H", 0.0, 0.8333, 0.258], ["H", 1.0, 0.3333, 0.258], ["O", 0.05, 0.7276, 0.7957], ["O", 0.9656, 0.4743, 0.6398], ["Hf", 0.2488, 0.0552, 0.864], ["O", 0.4867, 0.3273, 0.9153], ["O", 0.3621, 0.1201, 0.6899], ["In", 0.6252, 0.7785, 0.7291], ["Hf", 0.728, 0.4422, 0.8187], ["O", 0.6464, 0.6551, 0.9163], ["O", 0.4587, 0.9632, 0.6368], ["O", 0.0684, 0.8946, 0.7463], ["Hf", 0.0023, 0.6499, 0.9383], ["O", 0.3691, 0.367, 0.6892], ["O", 0.6178, 0.1333, 0.9005], ["O", 0.6627, 0.9769, 0.7334], ["Hf", 0.5104, 0.8721, 0.6651], ["In", 0.1392, 0.991, 0.9353], ["Hf", 0.9884, 0.1458, 0.8858], ["Hf", 0.7904, 0.2741, 0.6669], ["O", 0.8567, 0.1775, 0.9625], ["O", 0.3439, 0.1763, 0.6388], ["O", 0.3607, 0.6744, 0.6416], ["O", 0.655, 0.8091, 0.9603], ["O", 0.2965, 0.2996, 0.7614], ["O", 0.4895, 0.5003, 0.9592], ["O", 0.384, 0.8712, 0.7017], ["O", 0.9653, 0.797, 0.9143], ["Hf", 0.192, 0.01, 0.6628], ["O", 0.1056, 0.4091, 0.7537], ["In", 0.9546, 0.6598, 0.8748], ["O", 0.6565, 0.0637, 0.6791], ["O", 0.9829, 0.4761, 0.861], ["O", 0.5042, 0.6175, 0.7536], ["In", 0.996, 0.6527, 0.6608], ["O", 0.8376, 0.3417, 0.7381], ["Hf", 0.689, 0.6873, 0.6663], ["O", 0.6577, 0.8301, 0.6414], ["O", 0.1149, 0.8365, 0.8564], ["O", 0.6332, 0.3204, 0.9585], ["O", 0.1265, 0.6528, 0.7393], ["O", 0.8981, 0.1799, 0.7966], ["O", 0.9485, 0.2695, 0.6916], ["Hf", 0.7316, 0.4371, 0.7217], ["O", 0.7812, 0.5721, 0.8502], ["In", 0.7928, 0.1493, 0.7581], ["Hf", 0.894, 0.73, 0.7703], ["Hf", 0.6505, 0.4876, 0.9335], ["O", 0.3504, 0.6863, 0.9634], ["O", 0.1715, 0.1918, 0.8116], ["O", 0.1364, 0.8192, 0.9607], ["O", 0.105, 0.3198, 0.8607], ["In", 0.3125, 0.3312, 0.9338], ["O", 0.5226, 0.325, 0.8048], ["O", 0.839, 0.6843, 0.6409], ["In", 0.1043, 0.5591, 0.7811], ["In", 0.4389, 0.1317, 0.7856], ["O", 0.4245, 0.5181, 0.8108], ["O", 0.253, 0.6946, 0.8521], ["O", 0.6582, 0.3166, 0.6404], ["O", 0.5626, 0.8574, 0.8462], ["Hf", 0.8071, 0.8327, 0.9326], ["O", 0.518, 0.6925, 0.6873], ["O", 0.3523, 0.2585, 0.8605], ["O", 0.9648, 0.9554, 0.961], ["O", 0.0958, 0.8306, 0.691], ["Hf", 0.6399, 0.9694, 0.8816], ["In", 0.5404, 0.0681, 0.7191], ["Hf", 0.173, 0.5234, 0.8809], ["Hf", 0.9278, 0.3087, 0.8295], ["O", 0.3491, 0.5396, 0.8612], ["O", 0.186, 0.3461, 0.9666], ["O", 0.1323, 0.4161, 0.81], ["O", 0.5141, 0.5033, 0.6423], ["O", 0.1895, 0.3552, 0.641], ["O", 0.8996, 0.4849, 0.6913], ["O", 0.1056, 0.1792, 0.922], ["Hf", 0.3369, 0.5133, 0.6679], ["O", 0.1083, 0.6406, 0.9056], ["O", 0.2819, 0.4998, 0.9166], ["O", 0.817, 0.4974, 0.9108], ["O", 0.3025, 0.0384, 0.9052], ["O", 0.8126, 0.8435, 0.7569], ["O", 0.8278, 0.141, 0.8624], ["Hf", 0.2822, 0.3545, 0.8365], ["O", 0.0702, 0.043, 0.8696], ["O", 0.153, 0.8375, 0.6389], ["O", 0.0383, 0.0249, 0.64], ["O", 0.5462, 0.3638, 0.7424], ["Hf", 0.4635, 0.6718, 0.9344], ["O", 0.6272, 0.2649, 0.6947], ["Hf", 0.0372, 0.4472, 0.7164], ["O", 0.8574, 0.6238, 0.7368], ["Hf", 0.4869, 0.1447, 0.9316], ["O", 0.7288, 0.2867, 0.8418], ["O", 0.7989, 0.8283, 0.6979], ["O", 0.974, 0.3255, 0.9056], ["Hf", 0.2084, 0.8077, 0.8228], ["O", 0.316, 0.1548, 0.9584], ["O", 0.4846, 0.0213, 0.9606], ["Hf", 0.211, 0.845, 0.7247], ["In", 0.0249, 0.1839, 0.6622], ["O", 0.8185, 0.6409, 0.96], ["O", 0.3427, 0.0398, 0.7453], ["O", 0.8057, 0.9678, 0.9034], ["Hf", 0.0207, 0.3271, 0.9462], ["O", 0.9806, 0.1242, 0.7465], ["O", 0.6008, 0.1378, 0.7643], ["O", 0.8561, 0.1784, 0.6384], ["O", 0.3289, 0.0147, 0.8233], ["Hf", 0.5044, 0.3179, 0.6671], ["Hf", 0.9586, 0.96, 0.7245], ["Hf", 0.1041, 0.2548, 0.7783], ["O", 0.0025, 0.4921, 0.962], ["Hf", 0.5015, 0.4675, 0.7743], ["O", 0.2063, 0.527, 0.6929], ["Hf", 0.41, 0.6824, 0.8298], ["In", 0.793, 0.3228, 0.8851], ["O", 0.5064, 0.8237, 0.9073], ["In", 0.3302, 0.2267, 0.7237], ["O", 0.8984, 0.4411, 0.8016], ["O", 0.1029, 0.0896, 0.6941], ["O", 0.6588, 0.5122, 0.6877], ["O", 0.3066, 0.725, 0.7983], ["O", 0.7152, 0.5778, 0.7885]]}, "structure_after_r2scan": {"lattice_angstrom": [[9.567, 5.524, 0.0], [-9.567, 5.524, 0.0], [0.0, 0.0, 46.707]], "sites_fractional": [["Ga", 0.9986, 0.4961, 0.6009], ["Ga", 0.1696, 0.8359, 0.599], ["Ga", 0.0051, 0.0024, 0.6002], ["Ga", 0.1722, 0.3389, 0.6008], ["Ga", 0.3385, 0.6712, 0.6021], ["Ga", 0.336, 0.1703, 0.599], ["Ga", 0.5032, 0.5023, 0.6017], ["Ga", 0.6675, 0.8358, 0.6011], ["Ga", 0.497, 0.9991, 0.5993], ["Ga", 0.6685, 0.3342, 0.6004], ["Ga", 0.8364, 0.6699, 0.6004], ["Ga", 0.8374, 0.1677, 0.599], ["N", 0.1683, 0.6659, 0.588], ["N", 0.3332, 0.0032, 0.5855], ["N", 0.1696, 0.1716, 0.5865], ["N", 0.3385, 0.5042, 0.5875], ["N", 0.5025, 0.8342, 0.5862], ["N", 0.5036, 0.3373, 0.5869], ["N", 0.6686, 0.6687, 0.5877], ["N", 0.8362, 0.9995, 0.5872], ["N", 0.668, 0.1668, 0.587], ["N", 0.8339, 0.5019, 0.5869], ["N", 0.0009, 0.835, 0.5862], ["N", 0.0049, 0.3353, 0.5862], ["Ga", 0.1672, 0.6661, 0.5457], ["Ga", 0.3333, 0.0004, 0.5445], ["Ga", 0.1669, 0.1677, 0.5451], ["Ga", 0.3342, 0.5008, 0.5457], ["Ga", 0.5002, 0.8328, 0.5451], ["Ga", 0.5007, 0.3344, 0.5452], ["Ga", 0.6667, 0.6669, 0.5456], ["Ga", 0.8335, 0.9993, 0.5453], ["Ga", 0.6666, 0.1666, 0.5452], ["Ga", 0.8335, 0.5005, 0.5453], ["Ga", 0.9997, 0.8335, 0.5449], ["Ga", 0.0013, 0.3341, 0.5449], ["N", 0.0, 0.5, 0.5314], ["N", 0.1667, 0.8333, 0.5314], ["N", 0.0, 0.0, 0.5314], ["N", 0.1667, 0.3333, 0.5314], ["N", 0.3333, 0.6667, 0.5314], ["N", 0.3333, 0.1667, 0.5314], ["N", 0.5, 0.5, 0.5314], ["N", 0.6667, 0.8333, 0.5314], ["N", 0.5, 0.0, 0.5314], ["N", 0.6667, 0.3333, 0.5314], ["N", 0.8333, 0.6667, 0.5314], ["N", 0.8333, 0.1667, 0.5314], ["Ga", 0.0, 0.5, 0.4895], ["Ga", 0.1667, 0.8333, 0.4895], ["Ga", 0.0, 0.0, 0.4895], ["Ga", 0.1667, 0.3333, 0.4895], ["Ga", 0.3333, 0.6667, 0.4895], ["Ga", 0.3333, 0.1667, 0.4895], ["Ga", 0.5, 0.5, 0.4895], ["Ga", 0.6667, 0.8333, 0.4895], ["Ga", 0.5, 0.0, 0.4895], ["Ga", 0.6667, 0.3333, 0.4895], ["Ga", 0.8333, 0.6667, 0.4895], ["Ga", 0.8333, 0.1667, 0.4895], ["N", 0.1667, 0.6667, 0.4758], ["N", 0.3333, 1.0, 0.4758], ["N", 0.1667, 0.1667, 0.4758], ["N", 0.3333, 0.5, 0.4758], ["N", 0.5, 0.8333, 0.4758], ["N", 0.5, 0.3333, 0.4758], ["N", 0.6667, 0.6667, 0.4758], ["N", 0.8333, 1.0, 0.4758], ["N", 0.6667, 0.1667, 0.4758], ["N", 0.8333, 0.5, 0.4758], ["N", 0.0, 0.8333, 0.4758], ["N", 1.0, 0.3333, 0.4758], ["Ga", 0.1667, 0.6667, 0.4339], ["Ga", 0.3333, 1.0, 0.4339], ["Ga", 0.1667, 0.1667, 0.4339], ["Ga", 0.3333, 0.5, 0.4339], ["Ga", 0.5, 0.8333, 0.4339], ["Ga", 0.5, 0.3333, 0.4339], ["Ga", 0.6667, 0.6667, 0.4339], ["Ga", 0.8333, 1.0, 0.4339], ["Ga", 0.6667, 0.1667, 0.4339], ["Ga", 0.8333, 0.5, 0.4339], ["Ga", 0.0, 0.8333, 0.4339], ["Ga", 1.0, 0.3333, 0.4339], ["N", 0.0, 0.5, 0.4202], ["N", 0.1667, 0.8333, 0.4202], ["N", 0.0, 0.0, 0.4202], ["N", 0.1667, 0.3333, 0.4202], ["N", 0.3333, 0.6667, 0.4202], ["N", 0.3333, 0.1667, 0.4202], ["N", 0.5, 0.5, 0.4202], ["N", 0.6667, 0.8333, 0.4202], ["N", 0.5, 0.0, 0.4202], ["N", 0.6667, 0.3333, 0.4202], ["N", 0.8333, 0.6667, 0.4202], ["N", 0.8333, 0.1667, 0.4202], ["Ga", 0.0, 0.5, 0.3783], ["Ga", 0.1667, 0.8333, 0.3783], ["Ga", 0.0, 0.0, 0.3783], ["Ga", 0.1667, 0.3333, 0.3783], ["Ga", 0.3333, 0.6667, 0.3783], ["Ga", 0.3333, 0.1667, 0.3783], ["Ga", 0.5, 0.5, 0.3783], ["Ga", 0.6667, 0.8333, 0.3783], ["Ga", 0.5, 0.0, 0.3783], ["Ga", 0.6667, 0.3333, 0.3783], ["Ga", 0.8333, 0.6667, 0.3783], ["Ga", 0.8333, 0.1667, 0.3783], ["N", 0.1667, 0.6667, 0.3646], ["N", 0.3333, 1.0, 0.3646], ["N", 0.1667, 0.1667, 0.3646], ["N", 0.3333, 0.5, 0.3646], ["N", 0.5, 0.8333, 0.3646], ["N", 0.5, 0.3333, 0.3646], ["N", 0.6667, 0.6667, 0.3646], ["N", 0.8333, 1.0, 0.3646], ["N", 0.6667, 0.1667, 0.3646], ["N", 0.8333, 0.5, 0.3646], ["N", 0.0, 0.8333, 0.3646], ["N", 1.0, 0.3333, 0.3646], ["H", 0.3333, 1.0, 0.3427], ["H", 0.1667, 0.1667, 0.3427], ["H", 0.3333, 0.5, 0.3427], ["H", 0.5, 0.8333, 0.3427], ["H", 0.6667, 0.6667, 0.3427], ["H", 0.6667, 0.1667, 0.3427], ["H", 0.8333, 0.5, 0.3427], ["H", 0.0, 0.8333, 0.3427], ["H", 1.0, 0.3333, 0.3427], ["Ga", 0.9991, 0.4979, 0.0025], ["Ga", 0.1645, 0.8321, 0.0004], ["Ga", 0.9935, 0.9942, 0.0002], ["Ga", 0.1711, 0.3337, 0.0051], ["Ga", 0.3333, 0.668, 0.0011], ["Ga", 0.3301, 0.1632, 0.9991], ["Ga", 0.4967, 0.4997, 0.9998], ["Ga", 0.6626, 0.8313, 0.9998], ["Ga", 0.4967, 0.9984, 0.9985], ["Ga", 0.662, 0.3281, 0.9984], ["Ga", 0.83, 0.6637, 0.0004], ["Ga", 0.8302, 0.1626, 0.0009], ["N", 0.165, 0.6664, 0.0142], ["N", 0.3302, 0.9983, 0.0134], ["N", 0.163, 0.1596, 0.014], ["N", 0.3368, 0.5038, 0.0156], ["N", 0.5009, 0.8368, 0.014], ["N", 0.4964, 0.3313, 0.0128], ["N", 0.6646, 0.6648, 0.0135], ["N", 0.8296, 0.9962, 0.0139], ["N", 0.6645, 0.1655, 0.0132], ["N", 0.829, 0.4953, 0.0132], ["N", 0.9963, 0.8292, 0.0141], ["N", 0.9992, 0.3315, 0.0149], ["Ga", 0.167, 0.6673, 0.0559], ["Ga", 0.3333, 0.9999, 0.0552], ["Ga", 0.1664, 0.1644, 0.0558], ["Ga", 0.3352, 0.5018, 0.0565], ["Ga", 0.5009, 0.8348, 0.0554], ["Ga", 0.4995, 0.3331, 0.0549], ["Ga", 0.6663, 0.6666, 0.0554], ["Ga", 0.8327, 0.9992, 0.0556], ["Ga", 0.6659, 0.1665, 0.0551], ["Ga", 0.8319, 0.4991, 0.0554], ["Ga", 0.9996, 0.8327, 0.0556], ["Ga", 0.9992, 0.3329, 0.0564], ["N", 0.0, 0.5, 0.0693], ["N", 0.1667, 0.8333, 0.0693], ["N", 0.0, 0.0, 0.0693], ["N", 0.1667, 0.3333, 0.0693], ["N", 0.3333, 0.6667, 0.0693], ["N", 0.3333, 0.1667, 0.0693], ["N", 0.5, 0.5, 0.0693], ["N", 0.6667, 0.8333, 0.0693], ["N", 0.5, 0.0, 0.0693], ["N", 0.6667, 0.3333, 0.0693], ["N", 0.8333, 0.6667, 0.0693], ["N", 0.8333, 0.1667, 0.0693], ["Ga", 0.0, 0.5, 0.1112], ["Ga", 0.1667, 0.8333, 0.1112], ["Ga", 0.0, 0.0, 0.1112], ["Ga", 0.1667, 0.3333, 0.1112], ["Ga", 0.3333, 0.6667, 0.1112], ["Ga", 0.3333, 0.1667, 0.1112], ["Ga", 0.5, 0.5, 0.1112], ["Ga", 0.6667, 0.8333, 0.1112], ["Ga", 0.5, 0.0, 0.1112], ["Ga", 0.6667, 0.3333, 0.1112], ["Ga", 0.8333, 0.6667, 0.1112], ["Ga", 0.8333, 0.1667, 0.1112], ["N", 0.1667, 0.6667, 0.1249], ["N", 0.3333, 1.0, 0.1249], ["N", 0.1667, 0.1667, 0.1249], ["N", 0.3333, 0.5, 0.1249], ["N", 0.5, 0.8333, 0.1249], ["N", 0.5, 0.3333, 0.1249], ["N", 0.6667, 0.6667, 0.1249], ["N", 0.8333, 1.0, 0.1249], ["N", 0.6667, 0.1667, 0.1249], ["N", 0.8333, 0.5, 0.1249], ["N", 0.0, 0.8333, 0.1249], ["N", 1.0, 0.3333, 0.1249], ["Ga", 0.1667, 0.6667, 0.1668], ["Ga", 0.3333, 1.0, 0.1668], ["Ga", 0.1667, 0.1667, 0.1668], ["Ga", 0.3333, 0.5, 0.1668], ["Ga", 0.5, 0.8333, 0.1668], ["Ga", 0.5, 0.3333, 0.1668], ["Ga", 0.6667, 0.6667, 0.1668], ["Ga", 0.8333, 1.0, 0.1668], ["Ga", 0.6667, 0.1667, 0.1668], ["Ga", 0.8333, 0.5, 0.1668], ["Ga", 0.0, 0.8333, 0.1668], ["Ga", 1.0, 0.3333, 0.1668], ["N", 0.0, 0.5, 0.1805], ["N", 0.1667, 0.8333, 0.1805], ["N", 0.0, 0.0, 0.1805], ["N", 0.1667, 0.3333, 0.1805], ["N", 0.3333, 0.6667, 0.1805], ["N", 0.3333, 0.1667, 0.1805], ["N", 0.5, 0.5, 0.1805], ["N", 0.6667, 0.8333, 0.1805], ["N", 0.5, 0.0, 0.1805], ["N", 0.6667, 0.3333, 0.1805], ["N", 0.8333, 0.6667, 0.1805], ["N", 0.8333, 0.1667, 0.1805], ["Ga", 0.0, 0.5, 0.2224], ["Ga", 0.1667, 0.8333, 0.2224], ["Ga", 0.0, 0.0, 0.2224], ["Ga", 0.1667, 0.3333, 0.2224], ["Ga", 0.3333, 0.6667, 0.2224], ["Ga", 0.3333, 0.1667, 0.2224], ["Ga", 0.5, 0.5, 0.2224], ["Ga", 0.6667, 0.8333, 0.2224], ["Ga", 0.5, 0.0, 0.2224], ["Ga", 0.6667, 0.3333, 0.2224], ["Ga", 0.8333, 0.6667, 0.2224], ["Ga", 0.8333, 0.1667, 0.2224], ["N", 0.1667, 0.6667, 0.2361], ["N", 0.3333, 1.0, 0.2361], ["N", 0.1667, 0.1667, 0.2361], ["N", 0.3333, 0.5, 0.2361], ["N", 0.5, 0.8333, 0.2361], ["N", 0.5, 0.3333, 0.2361], ["N", 0.6667, 0.6667, 0.2361], ["N", 0.8333, 1.0, 0.2361], ["N", 0.6667, 0.1667, 0.2361], ["N", 0.8333, 0.5, 0.2361], ["N", 0.0, 0.8333, 0.2361], ["N", 1.0, 0.3333, 0.2361], ["H", 0.3333, 1.0, 0.258], ["H", 0.1667, 0.1667, 0.258], ["H", 0.3333, 0.5, 0.258], ["H", 0.5, 0.8333, 0.258], ["H", 0.6667, 0.6667, 0.258], ["H", 0.6667, 0.1667, 0.258], ["H", 0.8333, 0.5, 0.258], ["H", 0.0, 0.8333, 0.258], ["H", 1.0, 0.3333, 0.258], ["O", 0.0636, 0.7447, 0.7948], ["O", 0.9642, 0.4749, 0.6396], ["Hf", 0.2606, 0.0652, 0.8638], ["O", 0.4923, 0.3326, 0.9155], ["O", 0.3582, 0.1167, 0.6906], ["In", 0.6265, 0.7815, 0.7284], ["Hf", 0.7396, 0.4559, 0.8193], ["O", 0.6521, 0.6602, 0.9162], ["O", 0.4547, 0.9572, 0.6365], ["O", 0.061, 0.8978, 0.7427], ["Hf", 0.0077, 0.6524, 0.9384], ["O", 0.3672, 0.363, 0.6896], ["O", 0.6226, 0.1391, 0.9005], ["O", 0.7138, 0.9951, 0.7286], ["Hf", 0.5128, 0.8701, 0.6644], ["In", 0.1447, 0.9952, 0.9354], ["Hf", 0.9961, 0.1527, 0.8853], ["Hf", 0.7967, 0.2821, 0.6656], ["O", 0.8567, 0.1772, 0.9622], ["O", 0.3436, 0.1739, 0.6387], ["O", 0.3608, 0.671, 0.6414], ["O", 0.6607, 0.8145, 0.9602], ["O", 0.306, 0.3174, 0.7614], ["O", 0.4953, 0.5052, 0.9594], ["O", 0.3992, 0.8766, 0.704], ["O", 0.9709, 0.8021, 0.9142], ["Hf", 0.1896, 0.0098, 0.6628], ["O", 0.1066, 0.4192, 0.7542], ["In", 0.9654, 0.6721, 0.875], ["O", 0.6609, 0.0643, 0.6763], ["O", 0.9924, 0.4873, 0.8617], ["O", 0.5113, 0.619, 0.7527], ["In", 0.0005, 0.6562, 0.6609], ["O", 0.8337, 0.339, 0.7382], ["Hf", 0.6889, 0.6838, 0.6663], ["O", 0.6571, 0.8271, 0.641], ["O", 0.1268, 0.8471, 0.8562], ["O", 0.6385, 0.3246, 0.9585], ["O", 0.134, 0.6651, 0.739], ["O", 0.9087, 0.1907, 0.798], ["O", 0.9497, 0.2748, 0.6915], ["Hf", 0.7316, 0.438, 0.7216], ["O", 0.7922, 0.5878, 0.8504], ["In", 0.8046, 0.1554, 0.7596], ["Hf", 0.9023, 0.7396, 0.7694], ["Hf", 0.6562, 0.4933, 0.9335], ["O", 0.3536, 0.6886, 0.9631], ["O", 0.1849, 0.2062, 0.8124], ["O", 0.14, 0.8225, 0.9607], ["O", 0.1143, 0.33, 0.861], ["In", 0.3178, 0.337, 0.934], ["O", 0.5367, 0.3307, 0.8044], ["O", 0.8382, 0.6817, 0.6408], ["In", 0.1143, 0.5741, 0.7811], ["In", 0.4558, 0.1396, 0.7849], ["O", 0.4346, 0.5255, 0.8111], ["O", 0.2607, 0.7022, 0.8515], ["O", 0.6574, 0.3173, 0.6401], ["O", 0.5716, 0.8665, 0.8466], ["Hf", 0.8127, 0.8378, 0.9325], ["O", 0.5172, 0.6906, 0.687], ["O", 0.3674, 0.2685, 0.8609], ["O", 0.97, 0.9605, 0.9609], ["O", 0.1122, 0.8303, 0.69], ["Hf", 0.649, 0.9769, 0.8819], ["In", 0.5674, 0.07, 0.7174], ["Hf", 0.1828, 0.5338, 0.881], ["Hf", 0.9382, 0.3216, 0.8301], ["O", 0.3591, 0.5504, 0.8615], ["O", 0.1892, 0.3506, 0.9665], ["O", 0.1425, 0.4314, 0.8104], ["O", 0.5122, 0.5, 0.6423], ["O", 0.1905, 0.3553, 0.6409], ["O", 0.9008, 0.4885, 0.6913], ["O", 0.1092, 0.1851, 0.922], ["Hf", 0.3364, 0.5107, 0.6682], ["O", 0.1174, 0.6499, 0.906], ["O", 0.2916, 0.5064, 0.9162], ["O", 0.8235, 0.5042, 0.9111], ["O", 0.3088, 0.0452, 0.9052], ["O", 0.812, 0.8464, 0.7574], ["O", 0.8352, 0.1494, 0.8624], ["Hf", 0.2949, 0.3646, 0.8379], ["O", 0.0822, 0.0557, 0.8684], ["O", 0.1509, 0.8399, 0.6379], ["O", 0.0377, 0.0256, 0.6395], ["O", 0.5505, 0.3589, 0.744], ["Hf", 0.4705, 0.6784, 0.9344], ["O", 0.6298, 0.2632, 0.6943], ["Hf", 0.0379, 0.4518, 0.7167], ["O", 0.857, 0.6212, 0.7376], ["Hf", 0.4932, 0.1499, 0.9318], ["O", 0.7387, 0.299, 0.8423], ["O", 0.7991, 0.8215, 0.6974], ["O", 0.9785, 0.3308, 0.9058], ["Hf", 0.2202, 0.8198, 0.8225], ["O", 0.3205, 0.1595, 0.9585], ["O", 0.4883, 0.0238, 0.9604], ["Hf", 0.2214, 0.8585, 0.7251], ["In", 0.0251, 0.185, 0.6625], ["O", 0.8229, 0.6459, 0.96], ["O", 0.3359, 0.0483, 0.7479], ["O", 0.8143, 0.9727, 0.9028], ["Hf", 0.0216, 0.3259, 0.9462], ["O", 0.9958, 0.1389, 0.7485], ["O", 0.5949, 0.1014, 0.7634], ["O", 0.8608, 0.1838, 0.6378], ["O", 0.344, 0.0254, 0.8239], ["Hf", 0.5016, 0.3127, 0.6674], ["Hf", 0.9468, 0.9702, 0.7248], ["Hf", 0.1185, 0.2722, 0.7793], ["O", 0.005, 0.4933, 0.9618], ["Hf", 0.5117, 0.4752, 0.7751], ["O", 0.2044, 0.525, 0.6928], ["Hf", 0.4195, 0.6917, 0.8299], ["In", 0.7997, 0.3302, 0.8856], ["O", 0.5139, 0.8299, 0.9072], ["In", 0.3341, 0.2265, 0.7253], ["O", 0.9077, 0.4536, 0.802], ["O", 0.0944, 0.0846, 0.6935], ["O", 0.6558, 0.508, 0.6877], ["O", 0.3195, 0.7377, 0.7981], ["O", 0.7242, 0.5876, 0.789]]}, "definitions": "The barrier for holes is the channel's valence edge less the insulator's, and that for electrons is the insulator's conduction edge less the channel's. By our own rule, the glass's valence edge passes over one filled level for every 20 anions, which in oxides usually puts it 0.2 to 0.7 eV under the highest, and with nitrogen can put it further. Its conduction edge passes over up to as many empty levels that are spread over fewer than ten atoms.", "run_times": ["r²SCAN and HSE06 on the channel's crystal (4 atoms): 11 s on 16 vCPUs (Intel Xeon).", "melt, quench and vibrations of the glass with PET-MAD, 6 runs (114 atoms): 968 to 2,428 s each on 4 vCPUs (AMD EPYC, Intel Xeon).", "r²SCAN relaxation of the glass in the DFT code, 6 runs (114 atoms): 215 to 693 s each on 16 vCPUs (AMD EPYC, Intel Xeon).", "levels of the glass in the DFT code, once with HSE06 and twice with dielectric-dependent PBE0, 6 runs (114 atoms): 600 to 2,078 s each on 16 vCPUs (AMD EPYC, Intel Xeon).", "melt and quench of the insulator on the channel with PET-MAD, 10 runs (291 atoms): 812 to 2,088 s each on 16 vCPUs (AMD EPYC, Intel Xeon).", "r²SCAN relaxation of the stack in the DFT code, 10 runs (381 atoms): 445 to 1,617 s each on 16 vCPUs (AMD EPYC, Intel Xeon)."]}